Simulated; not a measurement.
{"formula": "Rb2NpCl2F4", "space_group": "C2/m", "property": "magnetic ground state among collinear orders", "method": {"name": "r²SCAN+rVV10", "program": "dft", "known_error": "On compounds of Ce, Yb and the actinides in our tests, it told rightly whether a magnet has a net moment or is an antiferromagnet in 29 of 41, and gave moments to 30 of 43 that have no magnetic order."}, "notes": ["The moments are spins alone, and a site's is that within a sphere whose radius is about 0.4 of its atom's shortest bond.", "The values with spin–orbit coupling rest on a further run, with no atom moved and the spins started along c. All the others leave it out. A small change in an actinide's spin doesn't show that the coupling matters little.", "A partly filled 5f shell has several states in r²SCAN, and a calculation can end in one that is up to 0.1 eV per atom above the lowest, with another gap and another ranking of the magnetic orders. An order of the 5f electrons can distort a crystal far more here than it really does: in our tests it strained a cubic one by 3.5%.", "The moments on neptunium are the spins alone, without the orbital moment, which opposes the spin and is usually as large or larger. The real moments on neptunium, and their order, may be quite different, or they may vanish.", "r²SCAN puts the filled 5f levels of neptunium too high and the empty ones too low, so the real gap may be much wider than r²SCAN's, as it was by 1.5 to 2 eV in our tests of three dioxides."], "caution": "Some of these results are doubtful; see the notes after them.", "structure": {"cell": {"a": 11.629, "b": 6.593, "c": 7.021, "beta": 124.1}, "sites": [["Rb", "4i", 0.2416, 0, 0.6795], ["Np", "2a", 0, 0, 0], ["Cl", "4i", 0.2708, 0, 0.1733], ["F", "8j", 0.0532, 0.2221, 0.2588]], "relaxed_in": "r²SCAN+rVV10", "starting_structure": "a calculated one from the Alexandria database"}, "values": {"magnetic_order": "ferromagnetic", "kind_of_order_is_decided_in_this_method": false, "net_moment_μB_per_formula_unit": 3.0, "magnetisation_T": 0.16, "site_moments_μB": {"Np": 2.54}, "with_spin_orbit": {"sizes_of_spin_moments_μB": {"Np": 2.41}, "net_spin_moment_μB_per_formula_unit": 2.87}, "without_it_on_the_same_k_points": {"sizes_of_spin_moments_μB": {"Np": 2.54}, "net_spin_moment_μB_per_formula_unit": 3.0}, "list_of_orders_from_another_structure_or_filling": [{"order": "parallel spins", "energy_meV_per_magnetic_atom": 0}, {"order": "spins opposed in half of the Np–Np pairs at 6.67 Å and half at 6.72 Å", "energy_meV_per_magnetic_atom": 0.1}, {"order": "spins opposed in half of the Np–Np pairs at 6.67 Å and all at 6.72 Å", "energy_meV_per_magnetic_atom": 0.2}, {"order": "spins opposed in all of the Np–Np pairs at 6.67 Å and none at 6.72 Å", "energy_meV_per_magnetic_atom": 0.3}]}, "ground_state": {"method": "r²SCAN+rVV10", "program": "dft", "energy_above_hull_meV_per_atom": 128}, "notes_on_the_results": {"notes": ["By their coarse meshes of k-points, the list's energies can be several meV off.", "The runs in the list of orders had another structure, spin state or filling of the orbitals than the ground state, so their energies don't measure the coupling of its spins.", "The lowest orders that were compared lie within 1 meV per magnetic atom of each other, so in this method the crystal would order only below about 10 K, if at all, unless other pairs of spins couple more strongly.", "The crystal's relaxation began in space group I4/mmm with 9 atoms in the primitive cell, and didn't keep that symmetry.", "The magnetic order is undecided, since the lowest states are too close to rank with confidence. One of them has opposed spins and no net moment, and the values are for another.", "This is the lowest state found from five collinear starts. The list's distances and energies, per Np, are from rougher runs with fewer k-points, on the structure to which parallel spins first relaxed. With the two compared states relaxed and with the full k-points, the best other state lies within 0.1 meV per Np of it. The list leaves out the state without moments, which lies at +1787.", "Parallel spins gain 483 meV per Np by a distortion that changes the crystal's symmetry, to which an opposed order led, and the comparison allows for that. Much of that gain may come from another filling of the f orbitals, and not from the atoms' moves."]}}